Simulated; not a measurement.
{"formula": "ZrPdPb", "space_group": "F-43m", "property": "relaxed structure and formation energy", "method": {"name": "r²SCAN", "program": "dft", "known_error": "On alloys and other crystals with few anions or none in our tests, it missed measured formation enthalpies by 0.05 eV per atom and volumes by 1.5% on average. Its competing phases and elements may have used any of our builds. Put on one zero, their energies agreed within 0.13 meV per atom in nine of ten, but about one magnetic run in fifty ended in another state."}, "notes": ["A learned potential took the relaxation's first steps, and DFT finished it. No distortion of lower symmetry was looked for, except any that an order of spins or orbitals brings, so the crystal may be unstable against one.", "The values with spin–orbit coupling rest on a further run, with no atom moved. All the others leave it out.", "The hull is built from a list of measured and predicted phases of these elements, in the same method. Most of those were relaxed by a learned potential and then loosely by DFT, which in a few left the potential's cell as it was.", "In our tests the cohesive energies of 22 transition metals missed by 0.4 eV per atom on average, and a compound carries its elements' errors in proportion.", "Without spin–orbit coupling, which lowers free atoms of Tl, Pb, Bi and Po, the cohesive energy is too high.", "The formation energy is relative to ω-Zr (lower in r²SCAN than its usual form), fcc Pd (ferromagnetic in r²SCAN, unlike the real metal; the moments lower that metal by about 10 meV per Pd atom) and fcc Pb.", "Without spin–orbit coupling, the gap in r²SCAN of a compound of Pb, Bi or Po can be far wider than the real one, as it is in PbTe and Bi₂Te₃."], "caution": "Some of these results are doubtful; see the notes after them.", "values": {"formation_energy_eV_per_atom": -0.637, "energy_above_hull_meV_per_atom": 0, "cohesive_energy_eV_per_atom": 4.84, "band_gap_eV": 0.44, "gap_is_direct": false, "least_direct_gap_eV": 1.22, "density_g_per_cm3": 10.07, "volume_Å3_per_atom": 22.24, "magnetic_order": "none", "formation_energy_with_spin_orbit_eV_per_atom": -0.635, "band_gap_with_spin_orbit_eV": 0.42, "least_direct_gap_with_spin_orbit_eV": 0.92, "dimensions_of_bonding": 3, "is_polar": false, "nearest_neighbours_Å": {"Pd–Pb": 2.79, "Zr–Pd": 2.79}, "neighbours": {"Zr": "4 Pd at 2.79 Å and 6 Pb at 3.22 Å", "Pd": "4 Pb at 2.79 Å and 4 Zr at 2.79 Å", "Pb": "4 Pd at 2.79 Å and 6 Zr at 3.22 Å"}, "lowest_mixture_of_other_formulas": [{"formula": "ZrPd3", "space_group": "P6_3/mmc", "share_of_atoms": 0.444, "formation_energy_eV_per_atom": -0.847, "structure_is_from": "the Materials Project"}, {"formula": "Zr5Pb4", "space_group": "P6_3/mcm", "share_of_atoms": 0.4, "formation_energy_eV_per_atom": -0.385, "structure_is_by_analogy": true}, {"formula": "Pb", "share_of_atoms": 0.156}], "energy_above_that_mixture_meV_per_atom": -106}, "structure": {"cell": {"a": 6.439}, "sites": [["Zr", "4a", 0, 0, 0], ["Pd", "4c", 0.25, 0.25, 0.25], ["Pb", "4b", 0.5, 0.5, 0.5]], "relaxed_in": "r²SCAN", "before_relaxation": {"source": "a calculated one, made by putting other elements into a structure from the Materials Project or the Crystallography Open Database and relaxing it with the learned potential PET-OMat", "space_group": "F-43m", "cell": {"a": 6.479}, "sites": [["Zr", "4a", 0, 0, 0], ["Pd", "4c", 0.25, 0.25, 0.25], ["Pb", "4b", 0.5, 0.5, 0.5]]}}, "notes_on_the_results": {"notes": ["With a gap as narrow as this crystal's, r²SCAN can put the wrong valley lowest, as it does in Ge.", "Learned potentials relaxed some other structures of this formula and put them higher, and DFT didn't calculate them. The nearest is in space group Pnma, and is estimated to lie about 160 meV per atom higher.", "The relaxed crystal is itself among the listed phases, one built by analogy with a form of ZrPdSn.", "No moments survive from a start with parallel spins.", "The band gap is indirect, from Γ to X. The least direct gap lies at X."]}, "run_times": {"relaxation_and_ground_state": ["The learned potential PET-MAD, first guess at the structure, which DFT may not use (3 atoms): 9 s on 4 vCPUs (Intel Xeon).", "r²SCAN single point, 3 runs (3 atoms): from 3 s (8×8×8 k-mesh) to 4 s (5×5×5 k-mesh, spin-polarised) on 4 vCPUs, summing to 10 s.", "r²SCAN relaxation (3 atoms, 7×7×7 k-mesh, 3 steps): 5 s on 4 vCPUs (Intel Xeon 6975P-C).", "r²SCAN single point with band energies, 2 runs (3 atoms, 7×7×7 k-mesh): 3 s (bands at 5 k-points) and 7 s (bands at 72 k-points) on 4 vCPUs.", "r²SCAN+SOC single point with band energies (3 atoms, 6×6×6 k-mesh, bands at 9 k-points): 10 s on 4 vCPUs (Intel Xeon Platinum 8488C).", "Together these used 2.9 vCPU-minutes."]}}